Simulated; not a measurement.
{"formula": "Sc2InAlC", "space_group": "P4/mmm", "property": "relaxed structure and formation energy", "method": {"name": "r²SCAN", "program": "dft", "known_error": "On alloys and other crystals with few anions or none in our tests, it missed measured formation enthalpies by 0.05 eV per atom and volumes by 1.5% on average. Its competing phases and elements may have used any of our builds. Put on one zero, their energies agreed within 0.13 meV per atom in nine of ten, but about one magnetic run in fifty ended in another state."}, "notes": ["A learned potential took the relaxation's first steps, and DFT finished it. No distortion of lower symmetry was looked for, except any that an order of spins or orbitals brings, so the crystal may be unstable against one.", "The hull is built from a list of measured and predicted phases of these elements, in the same method. Most of those were relaxed by a learned potential and then loosely by DFT, which in a few left the potential's cell as it was.", "In our tests the cohesive energies of 22 transition metals missed by 0.4 eV per atom on average, and a compound carries its elements' errors in proportion.", "The states at the Fermi level are averaged over about 0.1 eV.", "Our list of phases has no other structure of this formula, so none was compared."], "values": {"formation_energy_eV_per_atom": -0.582, "energy_above_hull_meV_per_atom": 55, "cohesive_energy_eV_per_atom": 4.91, "band_gap_eV": 0.0, "states_at_fermi_level_per_eV_per_atom": 0.13, "unenhanced_sommerfeld_coefficient_mJ_per_K2_per_mol_of_atoms": 0.3, "density_g_per_cm3": 4.76, "volume_Å3_per_atom": 17.01, "magnetic_order": "none", "dimensions_of_bonding": 3, "is_polar": false, "nearest_neighbours_Å": {"Al–C": 2.0, "Sc–C": 2.3, "Sc–In": 3.05}, "neighbours": {"Sc": "2 C at 2.30 Å (180° apart), 4 In at 3.05 Å, 4 Al at 3.05 Å and 4 Sc at 3.26 Å", "In": "8 Sc at 3.05 Å and 4 Al at 3.26 Å [cuboctahedron]", "Al": "2 C at 2.00 Å (180° apart), 8 Sc at 3.05 Å and 4 In at 3.26 Å", "C": "2 Al at 2.00 Å (180° apart) and 4 Sc at 2.30 Å [CAl₂Sc₄ octahedron]"}, "lowest_mixture_of_other_formulas": [{"formula": "Sc3InC", "space_group": "Pm-3m", "share_of_atoms": 0.5, "formation_energy_eV_per_atom": -0.812, "structure_is_from": "the Materials Project"}, {"formula": "ScAl3C3", "space_group": "P6_3/mmc", "share_of_atoms": 0.233, "formation_energy_eV_per_atom": -0.492, "structure_is_from": "the Materials Project"}, {"formula": "ScAl3", "space_group": "Pm-3m", "share_of_atoms": 0.133, "formation_energy_eV_per_atom": -0.481, "structure_is_from": "the Materials Project"}, {"formula": "ScIn3", "space_group": "Pm-3m", "share_of_atoms": 0.133, "formation_energy_eV_per_atom": -0.396, "structure_is_from": "the Materials Project"}], "energy_above_that_mixture_meV_per_atom": 55}, "structure": {"cell": {"a": 4.606, "c": 4.008}, "sites": [["Sc", "2e", 0, 0.5, 0.5], ["In", "1a", 0, 0, 0], ["Al", "1c", 0.5, 0.5, 0], ["C", "1d", 0.5, 0.5, 0.5]], "relaxed_in": "r²SCAN", "before_relaxation": {"source": "a calculated one from the Alexandria database", "space_group": "P4/mmm", "cell": {"a": 4.628, "c": 4.021}, "sites": [["Sc", "2e", 0, 0.5, 0.5], ["In", "1a", 0, 0, 0], ["Al", "1c", 0.5, 0.5, 0], ["C", "1d", 0.5, 0.5, 0.5]]}}, "notes_on_the_results": {"notes": ["The formation energy is relative to hcp Sc (ferromagnetic in r²SCAN, unlike the real metal; the moments lower that metal by about 40 meV per Sc atom), tetragonal In, fcc Al and graphite.", "No lower state came from starting with parallel spins.", "Its electrons could fill whole bands, but these overlap the next by at least 0.81 eV."]}, "run_times": {"relaxation_and_ground_state": ["The learned potential PET-MAD, first guess at the structure, which DFT may not use (5 atoms): 10 s on 4 vCPUs (AMD EPYC).", "r²SCAN single point, 5 runs (5 atoms): from 6 s (360 k-points, spin-polarised, light settings) to 10 s (1,008 k-points) on 4 vCPUs (AMD EPYC), summing to 36 s.", "r²SCAN relaxation, 2 runs (5 atoms): 12 s (432 k-points, 6 steps) and 16 s (1,008 k-points, 4 steps) on 4 vCPUs (AMD EPYC).", "r²SCAN single point with band energies (5 atoms, 500 k-points, bands at 249 k-points): 13 s on 4 vCPUs (AMD EPYC).", "Together these used 5.8 vCPU-minutes."]}}